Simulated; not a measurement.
{"formula": "BaBeCl4", "space_group": "P2_1/m", "property": "orbital make-up of the electronic states", "method": {"name": "r²SCAN+rVV10, with Löwdin's projections of the states", "program": "our DFT code", "known_error": "In our tests on 61 crystals, our DFT code and VASP agreed within 0.05 eV on a centre and 1 point on a share nine times in ten, but another choice of orbitals often changes a share by 10 to 60% of itself, and typically moves a centre by 0.1 eV, or by 0.3 for an early metal's d and 0.7 for a metal's p."}, "notes": ["Our DFT code projects the states on free atoms' orbitals, made orthogonal by Löwdin's method, and our own script averages over energy, so counts and shares are approximate.", "A shell's centre is the mean energy of the middle 80% of its filled states, over all its element's atoms, and its marks are the means around their 10% and 90% points. Its count includes its share of the bonds, so a formally empty shell has one too.", "Energies are from the valence-band top, and states are counted down to −17 eV. A shell may have gaps between its marks, so its centre is a mean and needn't be a level. Weight in a distant band can pull a mark far out, and the centre too.", "The shares of the highest filled and the lowest empty state are means over any states that are degenerate with them. Those within 0.3 eV can differ, since a flatter band nearby can outweigh that state.", "The rest of the states lies in shells that aren't named, such as most elements' outer s, or in no orbital, as between the atoms. Most metals' empty p shells aren't projected on, so their neighbours' counts and shares take in part of that weight.", "The empty d shell of Ba is projected on for the shares, and not for the counts.", "The d shell of Ba is wide enough to take in part of the neighbours' states, so its weight in the filled states can be too high.", "These states are calculated without spin–orbit coupling, which would split Ba 5p.", "The remaining notes are on the crystal's structure and ground state.", "The gap of a halide in r²SCAN+rVV10 is typically 25 to 35% too narrow, by our tests."], "structure": {"cell": {"a": 5.92, "b": 9.275, "c": 6.078, "beta": 98.77}, "sites": [["Ba", "2e", 0.1189, 0.25, 0.1632], ["Be", "2e", 0.6061, 0.25, 0.6718], ["Cl", "2e", 0.2658, 0.25, 0.6822], ["Cl", "2e", 0.6504, 0.25, 0.3498], ["Cl", "4f", 0.2472, 0.5743, 0.165]], "relaxed_in": "r²SCAN+rVV10", "starting_structure": "a calculated one from the Alexandria database"}, "values": {"filled_shells": {"Ba 5p": {"electrons_per_atom": 6.0, "centre_eV": -10.54, "lower_mark_eV": -10.8, "upper_mark_eV": -10.4}, "Cl 3p": {"electrons_per_atom": 5.6, "centre_eV": -1.33, "lower_mark_eV": -3.0, "upper_mark_eV": -0.3}}, "shares_within_0.3_eV_of_the_valence_band_top_percent": {"Cl 3p": 99, "Ba 5d": 1, "the rest": 1}, "shares_within_0.3_eV_of_the_conduction_band_bottom_percent": {"Ba 5d": 81, "Cl 3p": 3, "the rest": 16}, "shares_of_the_highest_filled_state_percent": {"Cl 3p": 100}, "shares_of_the_lowest_empty_state_percent": {"Ba 5d": 89, "Cl 3p": 1, "the rest": 9}}, "ground_state": {"method": "r²SCAN+rVV10", "program": "our DFT code", "energy_above_hull_meV_per_atom": 21, "magnetic_order": "none"}, "notes_on_the_results": {"notes": ["The highest energy at which Ba 5p holds most of the states is −10.29 eV, and the next band begins 6.35 eV above that.", "The remaining notes are on the crystal's structure and ground state.", "The crystal lies 21 meV per atom above another structure of this formula, one built by analogy with a form of SrBeF₄, in space group P2_1/c."]}, "run_times": {"this_property": ["Our DFT code, r²SCAN+rVV10 single point with density of states, 2 runs (12 atoms, 60 k-points, 540-point k-mesh for the density of states): 18 to 26 s each on 16 vCPUs (AMD EPYC).", "Of these, the runs added for the analysis of the shells (methods run: r²SCAN+rVV10) used 4.8 vCPU-minutes.", "Of these, the runs added for the analysis of the band edges (methods run: r²SCAN+rVV10) used 6.9 vCPU-minutes.", "A calculation may also rest on runs that weren't added for it."]}}